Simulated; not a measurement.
{"formula": "Cd2SeS", "space_group": "I-42d", "property": "piezoelectric response", "method": {"name": "r²SCAN+rVV10, from the Berry phases and stresses of strained cells, the Born charges and the vibrations at Γ, at 0 K, with the response to a field in r²SCAN", "program": "dft", "known_error": "In our tests of r²SCAN on three crystals like wurtzite, d₃₃ was 2 to 20% from the measured one, and a soft crystal's coefficients, or those whose electrons' and atoms' parts largely cancel, can be much further off."}, "notes": ["The coefficients are the independent ones of one domain, in Voigt's notation, with x along a and y in the plane of a and b. e is for a held strain, and d for a free crystal.", "The remaining notes are on the crystal's structure and ground state.", "The gap in r²SCAN+rVV10 is typically 20 to 30% too narrow, by our tests."], "structure": {"cell": {"a": 5.976, "c": 11.94}, "sites": [["Cd", "8d", 0.2646, 0.25, 0.125], ["Se", "4a", 0, 0, 0], ["S", "4b", 0, 0, 0.5]], "relaxed_in": "r²SCAN+rVV10", "starting_structure": "a calculated one from the Alexandria database"}, "values": {"largest_longitudinal_e_C_per_m2": 0.32, "largest_longitudinal_d_pC_per_N": 6.9, "largest_shear_d_pC_per_N": 12.0, "size_of_hydrostatic_d_pC_per_N": 0.0, "largest_longitudinal_g_mV_m_per_N": 79.4, "largest_thickness_coupling_k2_percent": 1.3, "largest_shear_thickness_coupling_k2_percent": 3.8, "largest_clamped_film_e31f_C_per_m2": 0.31, "largest_harvesting_figure_GPa": 1.2, "e_C_per_m2": {"e14": -0.28, "e36": -0.27}, "d_pC_per_N": {"d14": -12.0, "d36": -11.8}, "elastic_constants_GPa": {"C11": 69.5, "C12": 53.2, "C13": 53.2, "C33": 69.4, "C44": 23.2, "C66": 22.8}}, "ground_state": {"method": "r²SCAN+rVV10", "program": "dft", "energy_above_hull_meV_per_atom": 4, "magnetic_order": "none"}, "notes_on_the_results": {"notes": ["The longitudinal e is largest in size along (x, y, z) = (0.58, 0.58, 0.58), at −0.32 C/m². Of that, +0.72 comes from the electrons with the atoms held, and −1.04 from the atoms' shifts.", "A plate's most nearly longitudinal thickness vibration has a coupling k² of up to 1.3%, with the plate's normal along (x, y, z) = (0.58, 0.58, 0.58). Along it, the static permittivity with the cell held is 9.4, and the stiffness against stretching is 89 GPa. A shear thickness vibration's k² is up to 3.8%, with the normal along the lattice's [110]. Its motion is along (x, y, z) = (0.00, 0.00, 1.00), with an e of 0.28 C/m² in size and a stiffness at zero field of 23.2 GPa. The static permittivity along that normal is 9.4.", "In a film that its substrate holds in the plane, the transverse coefficient e₃₁,f, which is the charge on its faces for a stretch in the plane, is up to 0.31 C/m² in size, with the film's normal along (x, y, z) = (0.57, 0.57, 0.58). With that normal, e₃₁,f is +0.31 C/m² for any stretch in the plane. Of the +0.31, −0.71 comes from the electrons with the atoms held, and +1.02 from the atoms' shifts, to which the vibration at 173 cm⁻¹ (71% Se and 28% Cd, by kinetic energy) gives +0.57. The harvesting figure e₃₁,f²/ε is up to 1.2 GPa, with the normal along (x, y, z) = (0.57, 0.57, 0.58), where the film's relative permittivity is 9.6.", "In size, the largest longitudinal d is 6.9 pC/N, along (x, y, z) = (0.58, 0.58, 0.58). The largest voltage coefficient g of a plate with electrodes on its faces, which is d over the free crystal's permittivity, both along its normal, is 79.4 mV m/N, along (x, y, z) = (0.58, 0.58, 0.58). The largest shear coefficient of any cut is 12.0 pC/N in size, with the field along a, and the shear in the plane normal to the field. The crystal isn't polar, so an equal pressure on all sides gives no polarisation."]}, "run_times": {"this_property": ["r²SCAN+rVV10 finite-difference Γ-point phonons with their ground state (8 atoms, 147 k-points): 59 s on 16 vCPUs (AMD EPYC).", "r²SCAN DFPT permittivity and Born charges with their ground state (8 atoms, 147 k-points, 8×8×8 k-mesh for the density and further k-points of its own for the field's response): 1.9 min on 16 vCPUs (AMD EPYC).", "r²SCAN+rVV10 single point with Berry-phase polarisation, 5 runs (8 atoms, 6×6×6 k-mesh): 58 s to 1.7 min each on 4 vCPUs (AMD EPYC), summing to 6.7 min.", "Together these used 72 vCPU-minutes."]}}